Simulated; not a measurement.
{"formula": "ZnMo2O7", "space_group": "P2_1", "property": "Pockels effect", "method": {"name": "r²SCAN perturbation theory for χ⁽²⁾, the Raman tensors, the Born charges and the vibrations at Γ, in a clamped cell at 0 K and at low optical frequency", "program": "The DFT code, with our own scripts for combining those by Veithen, Gonze and Ghosez's formula", "known_error": "In our tests on ten bulk crystals with gaps over 1.5 eV in r²SCAN, a main entry was typically 16% from the measured one and 0.6 to 1.3 times it, but three or four times off against films of AlN and GaN, and other entries were rougher."}, "notes": ["r is in Voigt's notation, with x along a, y along b and z normal to both. Symmetry gives the entries that aren't listed, and all change sign in the inverted crystal.", "Each largest value is over all polarisations of the light and directions of the field. The field's sense, which isn't given, is the one that makes r positive, and its parts' signs follow that.", "A field E changes the refractive index n by −n³rE/2.", "The electrons' and the ions' parts are given for the six largest entries only.", "r²SCAN can make the gap of an oxide of Zn far too narrow and the electrons' response too large, as in our tests it made ZnO's d₃₃ three times what Zu et al. (arXiv:2304.14532) measured.", "The remaining notes are on the crystal's structure and ground state.", "In a wide-gap oxide of Ti, V, Nb, Ta, Mo or W, the gap in r²SCAN is typically 0 to 15% below the measured edge of absorption, by our tests."], "caution": "The crystal's structure or ground state is in some doubt; see the notes after the results.", "values": {"largest_r_pm_per_V": 4.39, "largest_n3r_pm_per_V": 27.3, "largest_n3r_over_the_permittivity_along_the_field_pm_per_V": 3.08, "of_the_largest_r": {"light_polarised": "along b", "field": "along b", "electrons_part_pm_per_V": 0.95, "ions_part_pm_per_V": 3.44, "clamped_permittivity_along_the_field": 8.86, "vibrations_that_give_most": [{"frequency_cm-1": 86, "part_pm_per_V": 2.23, "kinetic_energy": "50% on Mo, 31% on Zn and 19% on O"}, {"frequency_cm-1": 159, "part_pm_per_V": 0.76, "kinetic_energy": "48% on O, 26% on Zn and 26% on Mo"}]}, "r_pm_per_V": {"r22": -4.39, "r43": -1.74, "r41": -1.1, "r12": -0.56, "r61": -0.47, "r52": -0.46, "r63": 0.38, "r32": 0.21}, "electrons_parts_pm_per_V": {"r22": -0.95, "r43": 0.42, "r41": -0.1, "r12": -0.19, "r61": -0.2, "r52": -0.1}, "ions_parts_pm_per_V": {"r22": -3.44, "r43": -2.17, "r41": -1.01, "r12": -0.38, "r61": -0.27, "r52": -0.36}, "refractive_indices_for_light_polarised": {"along b": 1.839, "at θ = 74° from z and φ = 180° from x": 1.884, "at θ = 16° from z and φ = 0° from x": 1.938}}, "structure": {"cell": {"a": 5.778, "b": 6.859, "c": 8.021, "beta": 109.59}, "sites": [["Zn", "2a", -0.1157, 0, 0.1164], ["Mo", "2a", 0.0175, 0.5234, 0.289], ["Mo", "2a", 0.5367, 0.4662, 0.714], ["O", "2a", 0.02, 0.4342, 0.0816], ["O", "2a", 0.1997, 0.0982, 0.2811], ["O", "2a", 0.1888, 0.8834, 0.6582], ["O", "2a", 0.1098, 0.2589, 0.7372], ["O", "2a", 0.304, 0.491, 0.4921], ["O", "2a", 0.3637, 0.7299, 0.2418], ["O", "2a", 0.4374, 0.5592, 0.8848]], "relaxed_in": "r²SCAN", "starting_structure": "a calculated one from the Materials Project"}, "ground_state": {"method": "r²SCAN", "program": "dft", "energy_above_hull_meV_per_atom": 70, "magnetic_order": "none"}, "notes_on_the_results": {"notes": ["The electrons' response keeps r²SCAN's own gap, which is about 3.8 eV on its k-mesh, though a mesh can miss the band edges. The cell is clamped, as above its acoustic resonances, so the part that a piezoelectric strain adds is left out.", "The product n³r is largest for about the same light and field as r.", "The ratio of n³r to the clamped permittivity along the field is largest for about the same light and field as r.", "The remaining notes are on the crystal's structure and ground state.", "The crystal's relaxation moved far from the starting structure."]}, "run_times": {"this_property": ["r²SCAN DFPT Raman tensors and χ⁽²⁾ with their ground state (20 atoms, 18 k-points, 36-point k-mesh for the density and further k-points of its own for the field's response): 93 s on 16 vCPUs (Intel Xeon).", "r²SCAN DFPT Γ-point phonons, permittivity and Born charges with their ground state (20 atoms, 36 k-points, further k-points of its own for the field's response): 76 s on 16 vCPUs (AMD EPYC).", "Together these used 45 vCPU-minutes."]}}